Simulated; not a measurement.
{"material": "ZrSi₂ on 6H-SiC(000-1)", "family": "contacts to silicon carbide", "design": {"semiconductor": "6H-SiC", "face": "(000-1)", "contact": "ZrSi2"}, "name": "ZrSi₂ on 6H-SiC(000-1)", "semiconductor": "6H-SiC", "semiconductor_face": "(000-1)", "contact": "ZrSi2", "contact_structure": "C49", "contact_space_group": "Cmcm", "spin": "none, so any magnetic order is left out", "terminating_element": null, "segregated_element": null, "method": "Periodic cells of alternating semiconductor and contact, each with two interfaces and its own orientation of the contact, which takes the strain. The learned potential PET-MAD chose each cell's endings and arrangement. Our DFT code then relaxed all but the semiconductor's middle in r²SCAN (PAW, 480 eV). A barrier joins r²SCAN's Fermi level to the bulk's HSE06 band edges through the electrostatic potential in that middle, with spin–orbit coupling in the valence edge. It is the named face's, and the interface energy is the mean of that face's and the opposite one's. The interface energy is against the bulk semiconductor and the strained contact, whose strain energy is the learned potential's, at the chemical potentials given, and against the pure element for any added atoms. A relaxation has settled once its forces are under 0.12 eV/Å and the next step promises under 0.03 eV, or once they are under 0.35 eV/Å and two steps have gained under 0.03 eV.", "check_against_measurements": {"summary": "This method failed its comparison with measurements on such contacts. Against 8 published barriers of cleanly laid or reacted contacts on bare 6H-SiC, it was 0.39 eV off (root mean square), and 0.18 eV too high on average. Seven more, on oxygen-covered 3C-SiC, were 0.71 eV too low. Over all 15, the difference between two contacts was 0.51 eV off, which is worse than the 0.41 eV of predicting none, and had the right sign in only 12 of 23 pairs that differ by 0.2 eV or more. Most compounds, and interface energies, are unchecked. The calculated gaps are 0.11 to 0.14 eV under the measured ones in Hara's thesis (Kyoto University). So these values are this method's, and aren't known to be a real contact's.", "properties": {}}, "notes": ["with one cell, the barrier is that of the arrangement found, and another search could give a different one", "on this polar face the barrier is rough, as the potential's slope in the semiconductor's middle is followed in a straight line to the face", "every interface is clean and at 0 K; the search lets the outer 3 to 4 Å of each crystal mix, which for a reactive metal can take up most or all of the contact, as that may be only 11 Å thick", "the search is short and can miss the lowest arrangement, and the barriers have no image lowering or band bending", "the k-mesh is shifted to leave out the zone's centre, so states at a band's very edge aren't sampled; a negative barrier means that the Fermi level lies in the band, and its size is rough", "VASP supplied the band edges' small steps from the k-mesh to the true extrema, and the spin–orbit shift", "the search could add or remove outer atoms, so the element that meets the contact needn't be the one that usually ends this face"], "electron_barrier_eV": 1.73, "hole_barrier_eV": 1.18, "hse06_band_gap_eV": 2.91, "interface_energy_J_per_m2": 1.72, "values_are": "means over the cells", "cells_without_a_result": 0, "barrier_standard_error_eV": 0.27, "barrier_standard_error_is": "from the 0.27 eV by which such a contact's cells usually scatter", "chemical_potentials_against_the_elements_eV": {"Si": -0.36, "C": -0.36, "Zr": -1.27}, "cells": [{"contact_face": "(010)", "contact_strains_percent": [2.5, -1.4], "area_angstrom2": 41.0, "formula": "C45Si75Zr18", "electron_barrier_eV": 1.73, "hole_barrier_eV": 1.18, "interface_energy_J_per_m2": 1.72, "rough_electron_barrier_at_the_opposite_face_eV": 0.86, "k_mesh": [6, 4, 1], "largest_force_eV_per_angstrom": 0.155, "relaxation_settled": true, "thickest_mixed_layer_angstrom": 0.0, "contact_atoms": 48, "contact_atoms_over_3.6_angstrom_from_the_semiconductors": 36, "structure_from_the_learned_potential": {"lattice_angstrom": [[4.615, 2.664, 0.0], [-6.153, 5.329, 0.0], [-1.949, 3.189, 42.863]], "species": ["Zr", "Zr", "Zr", "Si", "Si", "Si", "Si", "Si", "Si", "Zr", "Zr", "Zr", "Si", "Si", "Si", "Si", "Si", "C", "C", "C", "C", "C", "Si", "Si", "Si", "Si", "Si", "C", "C", "C", "C", "C", "Si", "Si", "Si", "Si", "Si", "C", "C", "C", "C", "C", "Si", "Si", "Si", "Si", "Si", "C", "C", "C", "C", "C", "Si", "Si", "Si", "Si", "Si", "C", "C", "C", "C", "C", "Si", "Si", "Si", "Si", "Si", "C", "C", "C", "C", "C", "Si", "Si", "Si", "Si", "Si", "C", "C", "C", "C", "C", "Si", "Si", "Si", "Si", "Si", "C", "C", "C", "C", "C", "Si", "Si", "Si", "Si", "Si", "C", "C", "C", "C", "C", "Zr", "Zr", "Zr", "Si", "Si", "Si", "Si", "Si", "Si", "Zr", "Zr", "Zr", "Si", "Si", "Si", "Si", "Si", "Si", "Zr", "Zr", "Zr", "Si", "Si", "Si", "Si", "Si", "Si", "Zr", "Zr", "Zr", "Si", "Si", "Si", "Si", "Si", "Si"], "cartesian_positions_angstrom": [[-0.575, 2.39, -15.683], [-3.142, 6.826, -15.675], [0.448, 5.939, -15.671], [-5.469, 5.491, -14.863], [-1.856, 4.606, -14.85], [1.742, 3.726, -14.843], [-3.712, 5.006, -13.315], [-0.053, 4.143, -13.273], [3.544, 3.3, -13.263], [1.271, 1.906, -12.626], [-1.433, 6.325, -12.578], [-2.393, 2.874, -12.599], [-4.583, 4.453, -10.448], [3.077, 1.825, -10.402], [-1.501, 4.428, -10.394], [-0.112, 1.834, -10.34], [1.531, 4.314, -10.331], [1.52, 0.915, -9.853], [-1.531, 6.227, -9.847], [-3.06, 3.523, -9.846], [3.081, 3.527, -9.661], [-0.025, 3.572, -9.66], [-1.528, 6.228, -7.909], [1.532, 0.903, -7.906], [-3.068, 3.54, -7.904], [3.078, 3.546, -7.811], [-0.007, 3.558, -7.81], [-3.072, 5.332, -7.308], [0.002, 5.349, -7.26], [-6.135, 5.324, -7.258], [1.535, 2.657, -7.229], [-1.548, 2.666, -7.227], [-3.075, 5.331, -5.373], [-1.545, 2.668, -5.337], [0.001, 5.339, -5.353], [0.009, -0.004, -5.353], [1.538, 2.658, -5.338], [1.543, 0.882, -4.724], [-3.079, 3.561, -4.724], [-1.541, 6.215, -4.73], [3.081, 3.55, -4.723], [-0.0, 3.557, -4.724], [1.538, 0.888, -2.831], [-3.077, 3.553, -2.831], [-1.538, 6.217, -2.831], [3.077, 3.553, -2.831], [0.0, 3.553, -2.831], [0.0, 1.776, -2.204], [-4.615, 4.441, -2.204], [-3.077, 7.105, -2.204], [1.538, 4.441, -2.204], [-1.538, 4.441, -2.204], [0.0, 1.776, -0.317], [-4.615, 4.441, -0.317], [-3.077, 7.105, -0.317], [1.538, 4.441, -0.317], [-1.538, 4.441, -0.317], [-3.077, 5.329, 0.307], [-1.538, 2.664, 0.307], [0.0, 5.329, 0.307], [0.0, 0.0, 0.307], [1.538, 2.664, 0.307], [-3.077, 5.329, 2.2], [-1.538, 2.664, 2.2], [0.0, 5.329, 2.2], [0.0, 0.0, 2.2], [1.538, 2.664, 2.2], [0.0, 1.776, 2.831], [-4.615, 4.441, 2.831], [-3.077, 7.105, 2.831], [1.538, 4.441, 2.831], [-1.538, 4.441, 2.831], [-0.003, 1.776, 4.722], [-4.614, 4.439, 4.721], [-3.076, 7.106, 4.724], [1.538, 4.434, 4.721], [-1.536, 4.436, 4.724], [1.534, 0.89, 5.341], [-3.076, 3.544, 5.342], [-1.537, 6.215, 5.348], [3.076, 3.553, 5.355], [0.002, 3.548, 5.356], [-3.074, 3.534, 7.23], [1.526, 0.894, 7.229], [-1.54, 6.212, 7.239], [3.077, 3.561, 7.254], [0.01, 3.545, 7.256], [-3.098, 5.313, 7.804], [-0.005, -0.0, 7.857], [0.002, 5.322, 7.86], [1.555, 2.659, 7.879], [-1.531, 2.675, 7.88], [-3.141, 5.286, 9.672], [-1.564, 7.941, 9.765], [-0.048, 5.335, 9.772], [1.589, 2.653, 9.807], [-1.507, 2.709, 9.809], [-1.624, 6.165, 10.313], [-4.621, 6.179, 10.422], [0.071, 3.547, 10.428], [-3.095, 3.561, 10.426], [3.1, 3.609, 10.437], [1.211, 4.667, 12.248], [0.054, 1.232, 12.288], [-2.646, 5.541, 12.319], [-0.298, 6.857, 13.12], [-1.198, 3.426, 13.169], [2.384, 2.476, 13.204], [-3.065, 3.784, 14.633], [0.549, 2.91, 14.69], [-2.003, 7.356, 14.704], [-4.32, 6.014, 15.485], [-1.77, 1.582, 15.488], [-0.741, 5.126, 15.488], [-2.535, 5.576, 17.632], [1.059, 4.686, 17.632], [0.035, 1.134, 17.629], [2.342, 2.466, 17.633], [-4.838, 4.24, 17.632], [-1.248, 3.355, 17.633], [-2.017, 7.35, 19.773], [-3.044, 3.797, 19.775], [0.547, 2.909, 19.774], [-4.325, 6.019, 20.57], [-0.736, 5.13, 20.569], [-1.761, 1.578, 20.569], [-2.529, 5.575, 22.109], [1.06, 4.686, 22.108], [0.034, 1.134, 22.108], [-4.835, 4.242, 22.904], [-1.247, 3.353, 22.904], [2.343, 2.466, 22.905], [-3.041, 3.799, 25.049], [0.547, 2.91, 25.047], [-2.013, 7.354, 25.047], [-4.322, 6.019, 25.05], [-0.728, 5.13, 25.051], [-1.759, 1.578, 25.053]]}, "structure_relaxed_in_r2scan": {"lattice_angstrom": [[4.615, 2.664, 0.0], [-6.153, 5.329, 0.0], [-1.975, 3.161, 42.995]], "species": ["Zr", "Zr", "Zr", "Si", "Si", "Si", "Si", "Si", "Si", "Zr", "Zr", "Zr", "Si", "Si", "Si", "Si", "Si", "C", "C", "C", "C", "C", "Si", "Si", "Si", "Si", "Si", "C", "C", "C", "C", "C", "Si", "Si", "Si", "Si", "Si", "C", "C", "C", "C", "C", "Si", "Si", "Si", "Si", "Si", "C", "C", "C", "C", "C", "Si", "Si", "Si", "Si", "Si", "C", "C", "C", "C", "C", "Si", "Si", "Si", "Si", "Si", "C", "C", "C", "C", "C", "Si", "Si", "Si", "Si", "Si", "C", "C", "C", "C", "C", "Si", "Si", "Si", "Si", "Si", "C", "C", "C", "C", "C", "Si", "Si", "Si", "Si", "Si", "C", "C", "C", "C", "C", "Zr", "Zr", "Zr", "Si", "Si", "Si", "Si", "Si", "Si", "Zr", "Zr", "Zr", "Si", "Si", "Si", "Si", "Si", "Si", "Zr", "Zr", "Zr", "Si", "Si", "Si", "Si", "Si", "Si", "Zr", "Zr", "Zr", "Si", "Si", "Si", "Si", "Si", "Si"], "cartesian_positions_angstrom": [[-0.568, 2.404, -15.79], [-3.129, 6.843, -15.77], [0.459, 5.962, -15.778], [-5.449, 5.511, -14.934], [-1.85, 4.63, -14.91], [1.732, 3.746, -14.935], [-3.723, 5.014, -13.371], [-0.048, 4.189, -13.362], [3.556, 3.331, -13.375], [1.26, 1.958, -12.778], [-1.441, 6.358, -12.62], [-2.38, 2.873, -12.752], [-4.59, 4.459, -10.415], [3.041, 1.806, -10.404], [-1.518, 4.4, -10.414], [-0.062, 1.796, -10.391], [1.532, 4.334, -10.39], [1.523, 0.882, -9.754], [-1.545, 6.21, -9.849], [-3.083, 3.524, -9.8], [3.076, 3.53, -9.693], [-0.019, 3.55, -9.695], [-1.535, 6.218, -7.902], [1.534, 0.89, -7.866], [-3.074, 3.539, -7.886], [3.078, 3.543, -7.839], [-0.006, 3.553, -7.84], [-3.068, 5.326, -7.274], [-0.004, 5.338, -7.252], [-6.147, 5.316, -7.244], [1.534, 2.659, -7.227], [-1.544, 2.66, -7.231], [-3.072, 5.328, -5.36], [-1.542, 2.664, -5.344], [-0.002, 5.335, -5.352], [0.003, -0.007, -5.349], [1.536, 2.661, -5.342], [1.541, 0.884, -4.723], [-3.079, 3.554, -4.722], [-1.54, 6.215, -4.721], [3.078, 3.55, -4.72], [-0.002, 3.556, -4.721], [1.538, 0.888, -2.831], [-3.077, 3.553, -2.831], [-1.538, 6.217, -2.831], [3.077, 3.553, -2.831], [0.0, 3.553, -2.831], [0.0, 1.776, -2.204], [-4.615, 4.441, -2.204], [-3.077, 7.105, -2.204], [1.538, 4.441, -2.204], [-1.538, 4.441, -2.204], [0.0, 1.776, -0.317], [-4.615, 4.441, -0.317], [-3.077, 7.105, -0.317], [1.538, 4.441, -0.317], [-1.538, 4.441, -0.317], [-3.077, 5.329, 0.307], [-1.538, 2.664, 0.307], [0.0, 5.329, 0.307], [0.0, 0.0, 0.307], [1.538, 2.664, 0.307], [-3.077, 5.329, 2.2], [-1.538, 2.664, 2.2], [0.0, 5.329, 2.2], [0.0, 0.0, 2.2], [1.538, 2.664, 2.2], [0.0, 1.776, 2.831], [-4.615, 4.441, 2.831], [-3.077, 7.105, 2.831], [1.538, 4.441, 2.831], [-1.538, 4.441, 2.831], [0.0, 1.78, 4.722], [-4.612, 4.442, 4.722], [-3.074, 7.11, 4.724], [1.541, 4.439, 4.722], [-1.534, 4.439, 4.724], [1.538, 0.893, 5.337], [-3.073, 3.548, 5.339], [-1.535, 6.218, 5.343], [3.079, 3.558, 5.35], [0.005, 3.552, 5.352], [-3.07, 3.543, 7.228], [1.533, 0.899, 7.225], [-1.537, 6.217, 7.234], [3.08, 3.566, 7.249], [0.012, 3.55, 7.253], [-3.093, 5.319, 7.81], [0.001, 0.006, 7.846], [0.007, 5.329, 7.857], [1.559, 2.664, 7.875], [-1.529, 2.682, 7.878], [-3.129, 5.301, 9.677], [-1.55, 7.953, 9.743], [-0.039, 5.349, 9.763], [1.586, 2.661, 9.8], [-1.508, 2.704, 9.802], [-1.611, 6.184, 10.308], [-4.617, 6.191, 10.414], [0.064, 3.557, 10.42], [-3.085, 3.567, 10.431], [3.111, 3.603, 10.421], [1.168, 4.659, 12.251], [0.04, 1.205, 12.277], [-2.622, 5.544, 12.316], [-0.282, 6.854, 13.148], [-1.22, 3.405, 13.188], [2.364, 2.472, 13.21], [-3.072, 3.781, 14.645], [0.529, 2.9, 14.676], [-2.017, 7.343, 14.688], [-4.34, 6.009, 15.511], [-1.78, 1.574, 15.52], [-0.756, 5.123, 15.53], [-2.542, 5.565, 17.649], [1.044, 4.676, 17.648], [0.022, 1.123, 17.644], [2.326, 2.457, 17.654], [-4.853, 4.228, 17.654], [-1.268, 3.343, 17.655], [-2.033, 7.343, 19.791], [-3.059, 3.79, 19.794], [0.531, 2.9, 19.793], [-4.34, 6.012, 20.613], [-0.75, 5.123, 20.61], [-1.774, 1.569, 20.613], [-2.542, 5.567, 22.13], [1.045, 4.678, 22.13], [0.022, 1.127, 22.133], [-4.85, 4.235, 22.941], [-1.261, 3.347, 22.94], [2.331, 2.461, 22.939], [-3.055, 3.792, 25.084], [0.54, 2.906, 25.085], [-2.025, 7.354, 25.083], [-4.339, 6.012, 25.085], [-0.755, 5.122, 25.089], [-1.78, 1.571, 25.093]]}}], "notes_on_the_results": {"notes": ["the chemical potentials given are in the middle of the range that the two crystals allow; the search could add or remove atoms at those, as if from a reservoir, and the interface energy includes what that gained; had the two crystals been their only source, with pure elements left over, the same cells would give about 2.1 J/m², or less if those elements reacted in turn"]}, "run_times": ["structure search with the learned potential PET-MAD (138 atoms): 416 s on 16 vCPUs (Intel Xeon).", "r²SCAN relaxation in our DFT code (138 atoms): 165 s on 16 vCPUs (AMD EPYC).", "r²SCAN single point in our DFT code (138 atoms): 362 s on 16 vCPUs (Intel Xeon)."]}